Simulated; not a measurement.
{"material": "amorphous SiO₂/largely crystalline HfO₂ with an oxide layer of 75% Mg and 25% Y", "family": "dipole layers between amorphous silica and largely crystalline hafnia", "design": {"dopant": "Mg", "codopant": "Y", "share": 25}, "added_cations_1e14_per_cm2": {"Mg": 5.44, "Y": 1.81}, "method": "Learned potentials made this structure. NEP89 quenched the two films, and PET-MAD relaxed them, and then, with every mass set to 25 u, melted the middle of the stack at 5000 K, held it at 3200 K for 4.5 ps, cooled it to 1400 K in 9 ps and then to 100 K, and relaxed it. r²SCAN at 500 eV (PAW, Γ point, dipole correction) then relaxed it for up to 12 steps, towards 0.12 eV/Å. Atoms tagged 0 stayed where the potentials put them, and those tagged 2 moved as one body. The undoped stacks' and crystalline oxides' values were calculated beforehand in the DFT code, with the same PAW files. A threshold shift is the vacuum step of a blank, which is the same stack with a layer of HfO₂, less this stack's.", "check_against_measurements": "This method missed its check: for six elements, differences between mean shifts were 0.32 V off, where 0.25 was allowed and predicting no change gives 0.44. That supports a large change's direction, and not its size. The other quantities are unchecked. Measured with Y alone, in other stacks: −0.14 V for 0.1 nm of its oxide, and −0.22 V for 0.7 nm (Zheng et al., IEEE Transactions on Electron Devices, 2022).", "limits": "There is no silicon channel, gate metal or fixed charge, and the layer was put at the interface by hand. The potentials have no explicit long-range electrostatics. PET-MAD's energies favour large dipoles more than r²SCAN's do, so it probably exaggerates differences between layers. The slab's free faces can set its gap. The melt's height is fixed by an assumed volume for each oxide, which the added thickness mostly repeats.", "note": "This is one small glass. Its step scatters from glass to glass by 0.6 to 1.2 V, depending on the layer, so only the mean of many is a prediction. A state's shares are as the DFT code divides it among the atoms, and another division would give other shares.", "zero_of_the_shifts": "The blank only adds HfO₂ to HfO₂, which should shift nothing, yet its vacuum step lies 0.26 ± 0.05 V from that of the stack with no layer, for an unknown cause. So the zero of these shifts is unsure by about that much, and those from the blank were mostly more negative than the measured ones.", "threshold_shift_of_all_cells_V": {"mean": -0.3, "standard_error": 0.068, "cells": 128, "mean_from_the_stack_with_no_layer": -0.035}, "r2SCAN": {"vacuum_step_hafnia_less_silica_eV": -1.297, "slab_gap_eV": 4.321, "highest_filled_state_shares": {"Si": 0.04, "O": 0.94, "Hf": 0.01, "Mg": 0.01, "Y": 0.0}, "lowest_empty_state_shares": {"Si": 0.0, "O": 0.43, "Hf": 0.53, "Mg": 0.02, "Y": 0.02}, "threshold_shift_V": 0.056, "largest_force_left_eV_per_angstrom": 0.087, "dopants": {"Mg": {"effective_coordination_number": 3.99, "oxygen_bond_angstrom": 1.992, "share_of_its_oxygens_on_Si": 0.74, "share_of_its_oxygens_on_Hf": 0.42}, "Y": {"effective_coordination_number": 5.75, "oxygen_bond_angstrom": 2.277, "share_of_its_oxygens_on_Si": 0.17, "share_of_its_oxygens_on_Hf": 0.83}}, "Si_O_Si_bridges": 42, "oxygens_on_one_Si": 12, "O_O_bonds": 0}, "structure_from_the_learned_potentials": {"cell_angstrom": [10.5, 10.5, 28.0], "elements": "Si Si O O O O Si Si O Si Si Si O O Si O O O O O Si Si Si O Si Si O O Si Si O Si O O O O O Si Si O O O O O O O O O O O Si O Si O O O Si O O O Si O O O O O O O O Si Si O O O O O Hf Hf Hf O O O Hf O O O O O Hf O Hf O Hf O O O O Hf O O Hf O Hf Hf Hf O O Hf Hf O Hf O O O O O Hf O O O O O Hf Hf Hf O Hf O Hf O O O O O O Hf O O O O O Hf O Hf Mg O Y O Mg Mg O Y Mg Mg Mg O O O O O O", "tags": "11101110100010000010101010011111000100001110011001001010010111100110010111211111121212222121212112221222111211222212111221212112221111222222112111111111111111111", "positions_angstrom": [[1.396, 1.566, 11.07], [8.132, 1.052, 8.986], [1.822, 5.615, 9.301], [2.651, 1.291, 7.033], [1.94, 8.655, 13.117], [7.763, 0.582, 11.976], [3.485, 8.701, 12.62], [8.625, 1.405, 5.924], [9.423, 9.098, 11.81], [2.862, 2.906, 6.964], [1.826, 6.92, 8.317], [10.411, 3.842, 5.874], [3.431, 0.605, 17.08], [6.499, 3.457, 7.197], [7.624, 4.631, 7.241], [4.256, 3.054, 6.042], [7.015, 5.874, 6.418], [8.949, 10.359, 5.501], [6.886, 8.296, 12.413], [7.37, 8.236, 5.376], [9.185, 0.227, 11.422], [3.783, 0.12, 7.071], [2.308, 4.123, 9.699], [3.461, 9.398, 6.04], [8.18, 7.964, 11.537], [7.291, 8.768, 8.582], [8.755, 1.414, 7.567], [6.465, 4.322, 17.475], [9.843, 5.304, 12.083], [7.858, 3.989, 10.133], [1.222, 2.916, 10.129], [6.269, 3.963, 12.654], [2.096, 7.242, 5.171], [6.136, 8.044, 7.692], [7.091, 1.838, 5.438], [0.747, 4.241, 17.014], [9.135, 4.276, 6.787], [0.604, 6.722, 5.658], [6.324, 7.329, 6.228], [3.176, 3.6, 8.422], [2.496, 2.02, 12.192], [0.11, 0.932, 11.984], [7.667, 2.432, 9.689], [7.843, 4.937, 8.805], [9.776, 2.42, 5.292], [7.727, 8.041, 9.97], [1.723, 8.318, 9.169], [1.421, 3.504, 6.457], [3.222, 7.095, 7.494], [9.235, 4.252, 10.971], [3.409, 7.758, 6.015], [8.639, 8.682, 7.623], [7.534, 1.834, 14.397], [4.869, 7.239, 5.507], [3.566, 9.014, 11.004], [10.0, 7.893, 5.393], [8.78, 8.806, 5.974], [1.868, 0.32, 10.16], [7.026, 10.352, 8.83], [6.598, 4.326, 11.11], [3.28, 3.452, 12.393], [8.692, 0.714, 14.582], [4.826, 3.246, 12.799], [5.224, 0.85, 6.846], [3.758, 9.966, 8.532], [2.502, 4.38, 13.472], [9.823, 4.507, 13.591], [0.204, 5.249, 5.037], [0.657, 6.54, 7.275], [2.726, 9.507, 9.711], [5.748, 2.313, 6.325], [9.36, 0.429, 9.835], [3.296, 4.235, 10.973], [3.739, 2.486, 18.914], [7.888, 2.546, 22.957], [8.739, 6.537, 12.05], [7.401, 6.235, 17.51], [4.828, 4.324, 18.757], [4.9, 7.865, 18.781], [0.872, 7.852, 17.291], [5.997, 0.898, 17.181], [2.638, 6.051, 22.951], [10.112, 7.65, 18.843], [10.329, 2.549, 22.9], [0.95, 0.767, 17.365], [7.89, 6.045, 22.952], [2.631, 9.55, 22.955], [10.283, 7.802, 20.943], [9.034, 7.798, 22.53], [9.876, 8.79, 14.932], [6.447, 9.546, 21.43], [1.008, 2.595, 19.209], [9.035, 0.795, 22.532], [0.997, 6.048, 19.239], [7.56, 4.293, 21.14], [3.464, 9.57, 19.205], [5.961, 7.485, 17.145], [3.781, 0.798, 22.53], [5.033, 0.796, 20.945], [7.562, 0.794, 21.144], [2.32, 2.483, 17.345], [5.034, 7.796, 20.943], [3.781, 7.799, 22.527], [3.784, 4.298, 22.532], [10.128, 0.985, 18.795], [6.063, 9.548, 19.317], [6.765, 9.097, 15.087], [1.198, 6.051, 21.424], [8.426, 9.657, 15.943], [6.268, 6.143, 19.341], [6.448, 6.045, 21.429], [7.561, 7.798, 21.142], [5.033, 4.297, 20.947], [10.285, 0.798, 20.944], [0.561, 9.55, 19.253], [10.33, 6.05, 22.897], [0.991, 4.136, 14.812], [8.622, 0.551, 17.543], [7.807, 2.88, 15.654], [2.311, 7.802, 21.136], [2.313, 0.801, 21.138], [3.484, 8.253, 16.957], [6.447, 2.544, 21.43], [7.335, 2.354, 17.58], [1.195, 9.551, 21.425], [8.69, 8.154, 17.508], [4.821, 0.723, 18.859], [10.325, 9.551, 22.899], [1.198, 2.55, 21.427], [2.636, 2.55, 22.956], [3.484, 4.204, 17.137], [8.993, 5.881, 18.8], [8.996, 2.8, 18.683], [6.224, 2.443, 19.309], [5.072, 9.546, 22.897], [9.035, 4.295, 22.527], [5.078, 2.546, 22.904], [5.08, 6.05, 22.903], [7.883, 9.547, 22.963], [2.312, 4.3, 21.14], [3.797, 6.114, 18.882], [10.312, 4.344, 18.822], [10.284, 4.296, 20.942], [2.144, 9.561, 17.736], [10.194, 7.081, 15.723], [6.096, 1.117, 14.362], [4.928, 10.188, 15.581], [8.605, 5.905, 15.911], [5.852, 7.08, 13.49], [8.067, 4.6, 14.62], [0.782, 5.902, 11.93], [2.416, 6.162, 17.219], [6.429, 10.112, 13.023], [2.135, 6.454, 13.184], [0.239, 9.453, 13.356], [7.483, 2.998, 13.214], [1.881, 2.51, 15.391], [4.468, 9.705, 13.424], [6.437, 5.25, 13.632], [1.364, 6.097, 15.112], [3.988, 7.174, 12.955]]}, "structure_after_r2SCAN": {"cell_angstrom": [10.5, 10.5, 28.0], "elements": "Si Si O O O O Si Si O Si Si Si O O Si O O O O O Si Si Si O Si Si O O Si Si O Si O O O O O Si Si O O O O O O O O O O O Si O Si O O O Si O O O Si O O O O O O O O Si Si O O O O O Hf Hf Hf O O O Hf O O O O O Hf O Hf O Hf O O O O Hf O O Hf O Hf Hf Hf O O Hf Hf O Hf O O O O O Hf O O O O O Hf Hf Hf O Hf O Hf O O O O O O Hf O O O O O Hf O Hf Mg O Y O Mg Mg O Y Mg Mg Mg O O O O O O", "tags": "11101110100010000010101010011111000100001110011001001010010111100110010111211111121212222121212112221222111211222212111221212112221111222222112111111111111111111", "positions_angstrom": [[1.405, 1.567, 11.065], [8.118, 1.065, 8.983], [1.807, 5.61, 9.282], [2.651, 1.291, 7.033], [1.934, 8.659, 13.02], [7.765, 0.615, 11.934], [3.492, 8.702, 12.57], [8.625, 1.405, 5.924], [9.408, 9.11, 11.762], [2.862, 2.906, 6.964], [1.826, 6.92, 8.317], [10.411, 3.842, 5.874], [3.332, 0.739, 16.983], [6.499, 3.457, 7.197], [7.624, 4.631, 7.241], [4.256, 3.054, 6.042], [7.015, 5.874, 6.418], [8.949, 10.359, 5.501], [6.882, 8.339, 12.393], [7.37, 8.236, 5.376], [9.184, 0.242, 11.392], [3.783, 0.12, 7.071], [2.288, 4.122, 9.683], [3.461, 9.398, 6.04], [8.163, 7.978, 11.519], [7.291, 8.768, 8.582], [8.755, 1.414, 7.567], [6.37, 4.47, 17.374], [9.816, 5.316, 12.041], [7.824, 3.995, 10.123], [1.214, 2.902, 10.107], [6.215, 4.06, 12.596], [2.096, 7.242, 5.171], [6.136, 8.044, 7.692], [7.091, 1.838, 5.438], [0.67, 4.374, 16.916], [9.135, 4.276, 6.787], [0.604, 6.722, 5.658], [6.324, 7.329, 6.228], [3.176, 3.6, 8.422], [2.485, 2.052, 12.193], [0.118, 0.916, 11.971], [7.629, 2.438, 9.68], [7.843, 4.937, 8.805], [9.776, 2.42, 5.292], [7.713, 8.028, 9.957], [1.715, 8.322, 9.162], [1.421, 3.504, 6.457], [3.222, 7.095, 7.494], [9.199, 4.248, 10.96], [3.409, 7.758, 6.015], [8.639, 8.682, 7.623], [7.446, 1.943, 14.315], [4.869, 7.239, 5.507], [3.606, 8.97, 10.955], [10.0, 7.893, 5.393], [8.78, 8.806, 5.974], [1.9, 0.307, 10.192], [7.026, 10.352, 8.83], [6.546, 4.392, 11.049], [3.25, 3.496, 12.38], [8.615, 0.854, 14.545], [4.796, 3.315, 12.779], [5.224, 0.85, 6.846], [3.758, 9.966, 8.532], [2.478, 4.439, 13.443], [9.773, 4.545, 13.553], [0.204, 5.249, 5.037], [0.657, 6.54, 7.275], [2.734, 9.496, 9.702], [5.748, 2.313, 6.325], [9.37, 0.46, 9.813], [3.265, 4.261, 10.955], [3.629, 2.636, 18.815], [7.758, 2.713, 22.844], [8.729, 6.559, 12.038], [7.305, 6.379, 17.404], [4.726, 4.476, 18.635], [4.8, 8.008, 18.66], [0.766, 7.994, 17.174], [5.893, 1.04, 17.073], [2.508, 6.218, 22.838], [10.013, 7.803, 18.73], [10.199, 2.716, 22.787], [0.845, 0.918, 17.272], [7.76, 6.212, 22.839], [2.501, 9.717, 22.842], [10.153, 7.969, 20.83], [8.904, 7.965, 22.417], [9.824, 8.918, 14.841], [6.317, 9.713, 21.317], [0.899, 2.756, 19.111], [8.905, 0.962, 22.419], [0.89, 6.203, 19.123], [7.43, 4.46, 21.028], [3.343, 9.73, 19.117], [5.856, 7.621, 17.009], [3.651, 0.964, 22.417], [4.903, 0.963, 20.832], [7.432, 0.961, 21.031], [2.22, 2.628, 17.266], [4.904, 7.962, 20.83], [3.651, 7.966, 22.414], [3.654, 4.465, 22.419], [10.021, 1.143, 18.688], [5.953, 9.704, 19.196], [6.72, 9.203, 14.992], [1.068, 6.218, 21.311], [8.37, 9.78, 15.855], [6.167, 6.317, 19.222], [6.318, 6.212, 21.316], [7.431, 7.964, 21.029], [4.903, 4.463, 20.834], [10.155, 0.964, 20.831], [0.462, 9.703, 19.141], [10.2, 6.217, 22.784], [0.941, 4.237, 14.754], [8.518, 0.685, 17.46], [7.676, 3.006, 15.565], [2.181, 7.968, 21.023], [2.182, 0.967, 21.026], [3.394, 8.391, 16.894], [6.316, 2.71, 21.317], [7.227, 2.489, 17.485], [1.065, 9.718, 21.312], [8.579, 8.291, 17.413], [4.708, 0.872, 18.751], [10.195, 9.718, 22.787], [1.068, 2.716, 21.314], [2.506, 2.717, 22.843], [3.392, 4.354, 17.035], [8.894, 6.03, 18.687], [8.901, 2.958, 18.545], [6.11, 2.601, 19.197], [4.942, 9.713, 22.785], [8.904, 4.461, 22.415], [4.948, 2.713, 22.791], [4.95, 6.217, 22.79], [7.753, 9.713, 22.85], [2.182, 4.466, 21.028], [3.697, 6.263, 18.781], [10.208, 4.499, 18.717], [10.154, 4.462, 20.829], [2.046, 9.712, 17.642], [10.125, 7.188, 15.597], [6.025, 1.2, 14.264], [4.863, 10.289, 15.503], [8.529, 6.024, 15.818], [5.854, 7.2, 13.558], [8.009, 4.7, 14.543], [0.763, 5.885, 11.871], [2.319, 6.312, 17.122], [6.414, 10.165, 12.966], [2.118, 6.487, 13.108], [0.254, 9.475, 13.259], [7.431, 3.081, 13.12], [1.802, 2.599, 15.316], [4.44, 9.741, 13.367], [6.388, 5.342, 13.573], [1.304, 6.211, 15.012], [3.996, 7.196, 12.958]]}, "run_times": ["melt and quench of 2 cells with the learned potential PET-MAD, 64 runs (161 atoms): 2,203 to 5,291 s each on 4 vCPUs (AMD EPYC, Intel Xeon).", "r²SCAN relaxation, 128 runs (161 atoms): 107 to 1,640 s each on 16 vCPUs (AMD EPYC, Intel Xeon).", "HSE06 single point, 4 runs (161 atoms): 355 to 599 s each on 16 vCPUs (AMD EPYC)."]}